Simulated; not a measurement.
{"formula": "KMo2S4", "space_group": "P2", "property": "electric field gradients and quadrupole couplings", "method": {"name": "r²SCAN", "program": "dft", "known_error": "In our tests on 74 crystals, 83 quadrupole couplings of various elements lay typically 10% from the measured ones, and within 25% four times in five, though small ones can be far off."}, "notes": ["The gradients are for atoms at rest. Vzz is the tensor's principal value of largest size. A coupling is the size of eQVzz/h, for the isotope's tabulated quadrupole moment Q (Stone, IAEA, INDC(NDS)-0833, 2021). A site's number counts its element's sites in the structure's order."], "caution": "Some of these results are doubtful; see the notes after them.", "structure": {"cell": {"a": 6.612, "b": 5.763, "c": 15.919, "beta": 90.7}, "sites": [["K", "1a", 0, 0, 0], ["K", "1b", 0, 0.2085, 0.5], ["K", "1c", 0.5, 0.2619, 0], ["K", "1d", 0.5, 0.709, 0.5], ["Mo", "2e", 0.0162, 0.3457, 0.7493], ["Mo", "2e", 0.2465, 0.7375, 0.756], ["Mo", "2e", 0.2542, 0.7346, 0.2427], ["Mo", "2e", 0.4765, 0.3478, 0.7502], ["S", "2e", 0.0003, 0.6234, 0.8588], ["S", "2e", 0.0056, 0.9558, 0.3281], ["S", "2e", 0.2442, 0.4661, 0.6432], ["S", "2e", 0.2484, 0.1236, 0.8389], ["S", "2e", 0.2512, 0.133, 0.1687], ["S", "2e", 0.2573, 0.4471, 0.3488], ["S", "2e", 0.4926, 0.9618, 0.6725], ["S", "2e", 0.498, 0.6349, 0.8593]], "relaxed_in": "r²SCAN", "starting_structure": "a guess, made by putting other elements into another crystal's structure, and relaxing or resizing it with learned potentials"}, "values": {"sites": {"K1": {"Vzz_1e21_V_per_m2": -2.98, "asymmetry": 0.33, "Vzz_axis": "along c", "isotope": "39K", "quadrupole_coupling_size_MHz": 4.34, "highest_NQR_line_MHz": 2.21}, "K2": {"Vzz_1e21_V_per_m2": -2.82, "asymmetry": 0.51, "Vzz_axis": "along c", "isotope": "39K", "quadrupole_coupling_size_MHz": 4.11, "highest_NQR_line_MHz": 2.14}, "K3": {"Vzz_1e21_V_per_m2": -3.21, "asymmetry": 0.29, "Vzz_axis": "along c", "isotope": "39K", "quadrupole_coupling_size_MHz": 4.68, "highest_NQR_line_MHz": 2.37}, "K4": {"Vzz_1e21_V_per_m2": -2.96, "asymmetry": 0.37, "Vzz_axis": "along c", "isotope": "39K", "quadrupole_coupling_size_MHz": 4.32, "highest_NQR_line_MHz": 2.21}, "Mo1": {"Vzz_1e21_V_per_m2": -3.57, "asymmetry": 0.31, "isotope": "95Mo", "quadrupole_coupling_size_MHz": 1.9, "highest_NQR_line_MHz": 0.559}, "Mo2": {"Vzz_1e21_V_per_m2": -5.55, "asymmetry": 0.79, "isotope": "95Mo", "quadrupole_coupling_size_MHz": 2.95, "highest_NQR_line_MHz": 0.809}, "Mo3": {"Vzz_1e21_V_per_m2": -9.98, "asymmetry": 0.1, "isotope": "95Mo", "quadrupole_coupling_size_MHz": 5.31, "highest_NQR_line_MHz": 1.59}, "Mo4": {"Vzz_1e21_V_per_m2": -3.0, "asymmetry": 0.48, "isotope": "95Mo", "quadrupole_coupling_size_MHz": 1.59, "highest_NQR_line_MHz": 0.459}, "S1": {"Vzz_1e21_V_per_m2": -3.55, "asymmetry": 0.29, "isotope": "33S", "quadrupole_coupling_size_MHz": 5.96, "highest_NQR_line_MHz": 3.02}, "S2": {"Vzz_1e21_V_per_m2": -4.97, "asymmetry": 0.09, "isotope": "33S", "quadrupole_coupling_size_MHz": 8.34, "highest_NQR_line_MHz": 4.18}, "S3": {"Vzz_1e21_V_per_m2": -2.75, "asymmetry": 0.24, "isotope": "33S", "quadrupole_coupling_size_MHz": 4.62, "highest_NQR_line_MHz": 2.33}, "S4": {"Vzz_1e21_V_per_m2": -4.55, "asymmetry": 0.34, "isotope": "33S", "quadrupole_coupling_size_MHz": 7.64, "highest_NQR_line_MHz": 3.89}, "S5": {"Vzz_1e21_V_per_m2": 3.18, "asymmetry": 0.98, "isotope": "33S", "quadrupole_coupling_size_MHz": 5.33, "highest_NQR_line_MHz": 3.06}, "S6": {"Vzz_1e21_V_per_m2": -2.99, "asymmetry": 0.47, "isotope": "33S", "quadrupole_coupling_size_MHz": 5.01, "highest_NQR_line_MHz": 2.6}, "S7": {"Vzz_1e21_V_per_m2": -5.59, "asymmetry": 0.08, "isotope": "33S", "quadrupole_coupling_size_MHz": 9.38, "highest_NQR_line_MHz": 4.69}, "S8": {"Vzz_1e21_V_per_m2": -3.27, "asymmetry": 0.32, "isotope": "33S", "quadrupole_coupling_size_MHz": 5.48, "highest_NQR_line_MHz": 2.79}}}, "ground_state": {"method": "r²SCAN", "program": "dft", "energy_above_hull_meV_per_atom": 0, "magnetic_order": "none"}, "notes_on_the_results": {"notes": ["Where the asymmetry is near 1, Vzz's sign and axis say little.", "The remaining notes are on the crystal's structure and ground state.", "The crystal's relaxation began in space group P1 with 28 atoms in the primitive cell, and ended within 0.03 Å of the higher symmetry of space group P2.", "In r²SCAN, a gap as narrow as this crystal's is often half the real one, or less."]}, "run_times": {"this_property": ["r²SCAN single point with electric field gradients (28 atoms, 72 k-points): 82 s on 16 vCPUs (Intel Xeon)."]}}